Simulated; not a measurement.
{"formula": "AgBiSeS", "space_group": "P6_3mc", "property": "electric field gradients and quadrupole couplings", "method": {"name": "r²SCAN+rVV10", "program": "dft", "known_error": "In our tests on 74 crystals, 83 quadrupole couplings of various elements lay typically 10% from the measured ones, and within 25% four times in five, though small ones can be far off."}, "notes": ["The gradients are for atoms at rest. Vzz is the tensor's principal value of largest size. A coupling is the size of eQVzz/h, for the isotope's tabulated quadrupole moment Q (Stone, IAEA, INDC(NDS)-0833, 2021, and for Bi arXiv:2503.19488). The gradients are calculated with harder PAW data than usual, which can change the gradients at elements other than Bi by about a tenth.", "Spin–orbit coupling is left out, which can move the gradients at and beside Bi. In our tests it moved some heavy elements' by next to nothing, and Bi's in Bi₂Se₃ by over half.", "The remaining notes are on the crystal's structure and ground state.", "r²SCAN+rVV10 puts Cu's and Ag's filled d levels too high, so such a compound's gap is typically 0.6 to 1.1 eV too narrow, and can close.", "With spin–orbit coupling a gap in r²SCAN+rVV10 is usually too narrow, so it needn't be nearer the real one than the gap without."], "structure": {"cell": {"a": 4.143, "c": 13.876}, "sites": [["Ag", "2a", 0, 0, 0], ["Bi", "2b", "1/3", "2/3", 0.2227], ["Se", "2b", "1/3", "2/3", 0.5909], ["S", "2a", 0, 0, 0.3233]], "relaxed_in": "r²SCAN+rVV10", "starting_structure": "a calculated one from the Alexandria database"}, "values": {"sites": {"Ag": {"Vzz_1e21_V_per_m2": -6.22, "asymmetry": 0.0}, "Bi": {"Vzz_1e21_V_per_m2": -0.114, "asymmetry": 0.0, "Vzz_axis": "along c", "isotope": "209Bi", "quadrupole_coupling_size_MHz": 1.16, "highest_NQR_line_MHz": 0.194}, "Se": {"Vzz_1e21_V_per_m2": -0.92, "asymmetry": 0.0}, "S": {"Vzz_1e21_V_per_m2": -0.061, "asymmetry": 0.0, "isotope": "33S", "quadrupole_coupling_size_MHz": 0.102, "highest_NQR_line_MHz": 0.051}}}, "ground_state": {"method": "r²SCAN+rVV10", "program": "dft", "energy_above_hull_meV_per_atom": 24, "magnetic_order": "none"}, "notes_on_the_results": {"notes": ["By Löwdin's projections, Bi's p orbital along the axis of Vzz holds 0.74 electrons, and the two across it 0.74 each on average. These counts move charge from anions to cations, so they compare only between sites with like neighbours, and to about 0.03 electron. In our tests an imbalance of under 0.2 electron followed the gradient poorly."]}, "run_times": {"this_property": ["r²SCAN+rVV10 single point with electric field gradients (8 atoms, 243 k-points, 800 eV cutoff): 49 s on 4 vCPUs (AMD EPYC).", "r²SCAN+rVV10 single point (8 atoms, 243 k-points): 17 s on 4 vCPUs (AMD EPYC).", "Together these used 4.4 vCPU-minutes."]}}